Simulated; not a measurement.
{"formula": "Rb3NaCr2Br9", "space_group": "P-3m1", "property": "magnetic ground state among collinear orders", "method": {"name": "r²SCAN+U+rVV10 (U = 1 eV on Cr)", "program": "dft", "known_error": "On oxides and halides with a U in our tests, it told rightly whether a magnet has a net moment or is an antiferromagnet in 158 of 184, missed measured ordered moments by 0.3 μB on average, and gave an order to 10 of 11 that really have none. Its competing phases and elements may have used any of our builds. Put on one zero, their energies agreed within 0.13 meV per atom in nine of ten, but about one magnetic run in fifty ended in another state."}, "notes": ["The moments are spins alone, and a site's is that within a sphere whose radius is about 0.4 of its atom's shortest bond.", "A label such as Br1 counts that element's sites, in the structure's order.", "In our tests on five chlorides and bromides, the gap in r²SCAN with a U was up to 1.5 eV too narrow."], "caution": "Some of these results are doubtful; see the notes after them.", "values": {"magnetic_order": "ferromagnetic", "kind_of_order_is_decided_in_this_method": false, "net_moment_μB_per_formula_unit": 7.0, "magnetisation_T": 0.18, "site_moments_μB": {"Cr": 3.26, "Br1": [-0.02, -0.05], "Br2": -0.02}, "list_of_orders": [{"order": "spins opposed in all of the Cr–Cr pairs at 5.24 Å, none at 5.30 Å and all at 7.55 Å", "energy_meV_per_magnetic_atom": -1.3}, {"order": "parallel spins", "energy_meV_per_magnetic_atom": 0}, {"order": "spins opposed in none of the Cr–Cr pairs at 5.24 Å, none at 5.30 Å and all at 7.55 Å", "energy_meV_per_magnetic_atom": 1.8}, {"order": "spins opposed in all of the Cr–Cr pairs at 5.24 Å, none at 5.30 Å and none at 7.55 Å", "energy_meV_per_magnetic_atom": 3.2}, {"order": "spins opposed in all of the Cr–Cr pairs at 5.24 Å, all at 5.30 Å and none at 7.55 Å", "energy_meV_per_magnetic_atom": 148}]}, "structure": {"cell": {"a": 7.477, "c": 9.236}, "sites": [["Rb", "1a", 0, 0, 0], ["Rb", "2d", "1/3", "2/3", 0.3405], ["Na", "1b", 0, 0, 0.5], ["Cr", "2d", "1/3", "2/3", 0.8357], ["Br", "3e", 0.5, 0, 0], ["Br", "6i", 0.1729, 0.8271, 0.6817]], "relaxed_in": "r²SCAN+U+rVV10 (U = 1 eV on Cr)", "starting_structure": "a calculated one from the Alexandria database"}, "ground_state": {"method": "r²SCAN+U+rVV10", "program": "dft", "energy_above_hull_meV_per_atom": 36}, "notes_on_the_results": {"notes": ["By their coarse meshes of k-points, the list's energies can be several meV off.", "The magnetic order is undecided, since an order that lay near or below parallel spins in rougher runs has no final run on this structure. The values are for the lowest that has one. The pairs that Br bridges at over 140° are Cr–Br–Cr at 5.28 Å (180°).", "This is the lowest state found from 11 collinear starts. The list's distances and energies, per Cr, are from rougher runs with fewer k-points, on the structure to which parallel spins first relaxed. With the two compared states relaxed and with the full k-points, the best other state (spins opposed in none of the pairs at 5.24 Å, half at 5.30 Å and half at 7.55 Å) lies 2.8 meV per Cr higher. The list leaves out further states, from +13.8 up.", "Parallel spins gain 6.2 meV per Cr by a distortion that changes the crystal's symmetry, to which an opposed order led.", "A distortion to a lower symmetry strains the crystal by up to 1.0% and shifts atoms by up to 0.04 Å, which is averaged out in the structure that is given. Before that averaging, Cr has 6 Br at 2.48 to 2.66 Å.", "Another order, which lay 1.3 meV per Cr below parallel spins in the rougher runs, has no final run on this state's structure. So their lead may be smaller.", "The electrons with a U may settle in several states, and this is the lowest that a search found in this cell. A run that starts from free atoms' orbitals, with high parallel spins, ends instead in a metal. That lies 3 meV per atom above the lowest state that a search of the orbitals finds, with both on a starting guess that a learned potential had relaxed and DFT hadn't."]}}